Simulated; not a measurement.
{"formula": "Mg2Cd2TeSe3", "space_group": "C2", "property": "dielectric response", "method": {"name": "r²SCAN perturbation theory for the field, and r²SCAN+rVV10 finite displacements for the vibrations, at 0 K", "program": "dft", "known_error": "In our tests against measurements, in r²SCAN, electronic permittivities of main-group and closed-shell compounds were typically 4% too high (65 crystals), and static ones under 20 were 4% off (85, mostly measured at room temperature)."}, "notes": ["The indices and the reflectance, at normal incidence, hold well below the gap and above the vibrations, and the polarisability is by Clausius and Mossotti's relation. A single permittivity is a mean over directions, and the single index and the reflectance follow from the mean electronic permittivity. The principal indices are listed lowest first, and the birefringence is their spread.", "Tensors have x along a and y in the plane of a and b, and a Born tensor is that of the atom at its site's listed position, with a row for each direction of the field. An element's sites are numbered in the structure's order.", "The listed frequencies are harmonic, at Γ and transverse, with each degenerate set given once. Stability away from Γ wasn't calculated.", "The static permittivity is for a cell that keeps its shape, so it leaves out any part from a piezoelectric strain.", "The values leave out spin–orbit coupling.", "The remaining notes are on the crystal's structure and ground state.", "The gap in r²SCAN+rVV10 is typically 20 to 30% too narrow, by our tests.", "With spin–orbit coupling a gap in r²SCAN+rVV10 is usually too narrow, so it needn't be nearer the real one than the gap without."], "structure": {"cell": {"a": 13.672, "b": 6.128, "c": 6.129, "beta": 116.44}, "sites": [["Mg", "4c", 0.132, 0, 0.3975], ["Cd", "4c", 0.128, 0.4753, 0.8691], ["Te", "2a", 0, 0.7496, 0], ["Se", "2b", 0, 0.2245, 0.5], ["Se", "4c", 0.25, 0.2359, 0.2595]], "relaxed_in": "r²SCAN+rVV10", "starting_structure": "a calculated one from the Open Quantum Materials Database"}, "values": {"static_permittivity": 8.27, "electronic_permittivity": 5.41, "ionic_permittivity": 2.86, "refractive_index": 2.33, "principal_refractive_indices": [2.325, 2.325, 2.33], "birefringence": 0.005, "reflectance_below_the_gap": 0.159, "electronic_polarisability_Å3_per_formula_unit": 32.7, "static_permittivity_tensor": [[8.29, 0, 0.05], [0, 8.27, 0], [0.05, 0, 8.25]], "electronic_permittivity_tensor": [[5.41, 0, 0.01], [0, 5.41, 0], [0.01, 0, 5.42]], "born_charges_e": [{"site": "Mg", "mean": 1.92, "tensor": [[1.87, 0.11, -0.03], [-0.07, 1.95, 0.15], [-0.03, -0.17, 1.95]]}, {"site": "Cd", "mean": 2.16, "tensor": [[2.19, -0.07, 0.01], [0.09, 2.14, -0.16], [0.05, 0.13, 2.15]]}, {"site": "Te", "mean": -1.8, "tensor": [[-1.8, 0, -0.04], [0, -1.8, 0], [-0.02, 0, -1.81]]}, {"site": "Se1", "mean": -2.12, "tensor": [[-2.13, 0, -0.02], [0, -2.1, 0], [-0.14, 0, -2.14]]}, {"site": "Se2", "mean": -2.12, "tensor": [[-2.09, 0.09, 0.05], [-0.01, -2.14, 0.06], [0.07, -0.02, -2.12]]}], "infrared_active_frequencies_cm-1": [48, 48, 63, 65, 81, 83, 144, 147, 153, 159, 160, 167, 170, 173, 178, 255, 259, 273, 274, 284, 291], "permittivity_that_each_adds": [0.01, 0.0, 0.01, 0.15, 0.07, 0.08, 0.12, 0.2, 0.21, 0.16, 0.01, 0.19, 0.11, 0.05, 0.28, 0.2, 0.15, 0.23, 0.27, 0.31, 0.05], "other_optical_frequencies_cm-1": [], "highest_polar_longitudinal_frequency_cm-1": 313}, "ground_state": {"method": "r²SCAN+rVV10", "program": "dft", "energy_above_hull_meV_per_atom": 49, "magnetic_order": "none"}, "notes_on_the_results": {"notes": ["Of the 2.86 that the ions add to the mean permittivity, 0.31 comes from the vibration at 284 cm⁻¹ (kinetic energy 76% Mg and 24% Se), 0.28 from that at 178 cm⁻¹ (72% Se and 27% Cd) and 0.27 from that at 274 cm⁻¹ (88% Mg and 12% Se). The lowest vibration that adds 0.1 or more is at 65 cm⁻¹ (35% Cd, 26% Te, 26% Se and 13% Mg), and adds 0.15. The polar vibrations' mean frequency, weighted by what each adds and taken over inverse squares, is 150 cm⁻¹. That leaves out those under 65 cm⁻¹, which together add only 0.02.", "The lowest optical vibration's kinetic energy is 60% Cd, 21% Se and 16% Te, and the highest one's 90% Mg."]}, "run_times": {"this_property": ["r²SCAN+rVV10 finite-difference Γ-point phonons with their ground state (8 atoms, 72 k-points): 73 s on 16 vCPUs (AMD EPYC).", "r²SCAN DFPT permittivity and Born charges with their ground state (8 atoms, 72 k-points, 7×7×7 k-mesh for the density and further k-points of its own for the field's response): 96 s on 16 vCPUs (Intel Xeon).", "Together these used 45 vCPU-minutes."]}}